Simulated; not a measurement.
{"formula": "Zn2Fe3VO8", "space_group": "C2/m", "property": "altermagnetism and spin splitting", "method": {"name": "r²SCAN+U (U = 2.5 eV on Fe and 1 eV on V)", "program": "dft", "known_error": "Its classing of a given order agreed with a second analysis for all 137 antiferromagnets in our tests, so it is as sure as the calculated order and structure."}, "notes": ["These values belong to the calculated collinear order, which may well not be the real one, and another order would have others.", "The remaining notes are on the crystal's structure and ground state.", "In our tests on oxides, the gap in r²SCAN with a U missed measured ones by 0.5 eV on average, and was about as often too wide as too narrow.", "r²SCAN+U can choose the wrong magnetic order, or give one to a crystal that really has none.", "With a U, an order of the d orbitals can distort a crystal far more than it really does."], "caution": "The crystal's structure or ground state is in some doubt; see the notes after the results.", "values": {"is_altermagnet": false, "largest_spin_moment_within_a_sphere_μB": 4.0}, "structure": {"cell": {"a": 10.323, "b": 5.95, "c": 5.955, "beta": 124.81}, "sites": [["Zn", "4i", 0.3736, 0, 0.1227], ["Fe", "2a", 0, 0, 0], ["Fe", "4f", 0.25, 0.25, 0.5], ["V", "2c", 0, 0, 0.5], ["O", "4i", 0.238, 0, 0.2571], ["O", "4i", 0.2421, 0, 0.7215], ["O", "8j", 0.0087, 0.2288, 0.2628]], "relaxed_in": "r²SCAN+U (U = 2.5 eV on Fe and 1 eV on V)", "starting_structure": "a guess, made by putting other elements into another crystal's structure, and relaxing or resizing it with learned potentials"}, "ground_state": {"method": "r²SCAN+U", "program": "dft", "energy_above_hull_meV_per_atom": 0, "magnetic_order": "antiferromagnetic", "kind_of_order_is_decided_in_this_method": false}, "notes_on_the_results": {"notes": ["In the calculated order, spins are opposed in half of the Fe1–V pairs at 2.98 Å and in all of the Fe2–V pairs at 2.98 Å. An element's sites are numbered as they come in the structure. The real crystal's pattern can be another.", "It isn't an altermagnet, since a translation takes one spin's atoms to the other's, which makes the two spins' bands the same at every k-point. None of the orders that were searched is one.", "The remaining notes are on the crystal's structure and ground state.", "The crystal's structure is within 0.1 Å of space group R-3m.", "The crystal's relaxation began in space group R-3m with 14 atoms in the primitive cell, and didn't keep that symmetry.", "The magnetic order is undecided, since the lowest states are too close to rank with confidence.", "The gap depends on the order: in r²SCAN+U and on the same k-points, another state, with a net moment of 13.0 μB per formula unit, has a gap that is 0.40 eV narrower."]}}